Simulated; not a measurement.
{"film": "amorphous In–Ga–Zn oxide (In:Ga:Zn = 3:1:1)", "defect": "two H in an oxygen vacancy", "method": "Plane-wave PAW DFT in VASP 6.6.1, with the potentials In_d, Ga_d_GW, Zn, O and H, at 450 eV, in a periodic amorphous cell of about 72 metal atoms, made self-consistent at the one k-point (¼, ¼, ¼). Each run begins with a rough one in PBEsol, which in a charged cell gives a BRMIX warning, as it starts from neutral atoms. Every run is a single point at a structure that r²SCAN relaxed in our DFT code, in a cell that a learned potential had quenched. A defect's structure is a minimum from a search about one site. It needn't be the lowest there, nor its charge the stable one. The cell has one defect for about 100 O, and a uniform background cancels any charge. Its O are matched to the perfect film's by the least movement, which also names any vacant site, and a distance from the defect is from the nearest of that site and its H. r²SCAN and LAK are meta-GGAs, and HSE06 is a screened hybrid. A shift is a core electron's binding energy, as XPS sees it, less its element's mean in the perfect cell. An initial-state shift has no hole, and is that of the depth of r²SCAN's 1s level, for the metals too. A shift with the hole comes from the cost in total energy of taking an electron from one atom's O 1s, In 3d, Ga 2p or Zn 2p shell and out of the cell, while the valence electrons relax, without spin, and the atoms and the other core electrons are held. That cost less the 1s level's depth is set against its mean over eight O, or two atoms of that metal, drawn at random from the perfect cell, and the difference is added to the initial-state shift. A defect's cell is aligned with the perfect one on the levels of the half of the atoms that lie furthest from the defect. The atoms described are any hydroxyl's O, the nearest metal to any H on metal and, where electrons are trapped, the nearby metal or pair of metals whose spheres gain most s electrons in r²SCAN. Beside an H, those must also match the metals that hold the electrons in our DFT code. If that leaves no O or no metal, the most changed one is added, which is that within 4 Å whose 1s level the defect moves most, up or down. In, Ga and Zn count as bonded to O within 2.65, 2.35 and 2.5 Å, and to H within 2.45, 2.2 and 2.25, and H to O within 1.3. Sites with no such form, which can be most of them, give no value. Two sites that lead to one form count once, and a quantity is over those that have it in all its methods.", "film's_making": "The film is modelled by 8 cubic, periodic and stoichiometric cells of 168 atoms, with no surface and no hydrogen of their own. A learned potential cooled each from a melt, at 10 K/ps from 1,900 to 700 K, at no pressure. r²SCAN relaxed the cells to zero pressure, though a cube keeps a shear stress of about 1 GPa, and aged them: it put a vacancy (neutral, and +2) or a proton at each O, or a hydride beside each metal atom, relaxed, undid that and relaxed again, and kept any form that was over 0.04 eV lower with no O–O or metal–metal bond. A wider search can still find lower ones. A sputtered or ALD film isn't made so, and its structure may differ.", "known_errors": "An initial-state shift can have the wrong sign beside a defect: in our first 450 or so defects, r²SCAN's hole added 0.4 to 1.0 eV at a hydroxyl, and took 0.3 to 1.0 eV from a metal with trapped electrons, 0.2 ± 0.1 from a hydride's metal and 0.1 ± 0.2 from an O beside a vacancy. Beside a charged defect that was alone, with no free carriers, the shifts would be roughly 0.2 eV higher for each positive charge and lower for each negative one, which can be 100% of them, and that isn't added. The few drawn atoms leave the zero of the shifts with a hole unsure by about 0.04 eV, or 8% of a shift of 0.5 eV. In five defects' cells, a cutoff of 600 eV or four k-points moved r²SCAN's shifts by at most 0.01 eV, or 2% of their mean size. Between gases, such shifts were within about 5% of those of PySCF with all electrons, though each metal had only two or three gases. No larger cell was tried, and no second code has repeated a film.", "lab_check": "Against hydroxyls' measured O 1s shifts in eight crystalline hydroxides and oxyhydroxides, r²SCAN's were 14% (0.16 eV) off on average, mostly too small, which passes our bar of 25%. LAK's and HSE06's were 12% off. In amorphous InGaZnO₄, ZnGa₂O₄ and ZnAl₂O₄, seven separations of O 1s from a metal's line, less the same in that metal's own oxide, were 92% (0.23 eV) off in r²SCAN, which misses that bar, though the sources themselves scatter by 0.1 to 0.3 eV. The shifts of metal–metal bonds in GaSe and InSe had the right sign and were 33% too small, but are too few for a test. No shift at a vacancy or a hydride was checked.", "summary_of": "XPS shifts", "density_g/cm³": 6.27, "cells": 8, "the In 3d shift of the nearest metal to an H on metal at charge +2, with the hole, in eV": {"values": 4, "mean": {"r²SCAN": 0.17, "LAK": 0.18, "HSE06": 0.16}, "standard_deviation": {"r²SCAN": 0.24, "LAK": 0.25, "HSE06": 0.26}, "least": {"r²SCAN": -0.05, "LAK": -0.04, "HSE06": -0.08}, "most": {"r²SCAN": 0.51, "LAK": 0.53, "HSE06": 0.52}}, "the In 3d shift of the nearest metal to an H on metal at charge 0, with the hole, in eV": {"values": 6, "how_many_of_those_are_of_a_form_that": {"relaxes to another structure in HSE06": 1}, "mean": {"r²SCAN": 0.11, "LAK": 0.11, "HSE06": 0.1}, "standard_deviation": {"r²SCAN": 0.36, "LAK": 0.39, "HSE06": 0.4}, "least": {"r²SCAN": -0.47, "LAK": -0.51, "HSE06": -0.54}, "most": {"r²SCAN": 0.49, "LAK": 0.53, "HSE06": 0.51}}, "the O 1s shift of a hydroxyl's O at charge +2, with the hole, in eV": {"values": 8, "how_many_of_those_are_of_a_form_that": {"leaves a lasting rearrangement of the film": 1}, "mean": {"r²SCAN": 1.46, "LAK": 1.6, "HSE06": 1.47}, "standard_deviation": {"r²SCAN": 0.45, "LAK": 0.46, "HSE06": 0.47}, "least": {"r²SCAN": 0.53, "LAK": 0.67, "HSE06": 0.52}, "most": {"r²SCAN": 1.99, "LAK": 2.15, "HSE06": 2.02}}, "the O 1s shift of the most changed O within 4 Å at charge 0, with the hole, in eV": {"values": 8, "how_many_of_those_are_of_a_form_that": {"relaxes to another structure in HSE06": 1, "leaves a lasting rearrangement of the film": 1}, "mean": {"r²SCAN": 0.0, "LAK": -0.01, "HSE06": 0.0}, "standard_deviation": {"r²SCAN": 0.55, "LAK": 0.55, "HSE06": 0.57}, "least": {"r²SCAN": -0.58, "LAK": -0.58, "HSE06": -0.59}, "most": {"r²SCAN": 0.85, "LAK": 0.82, "HSE06": 0.85}}, "the Zn 2p shift of the nearest metal to an H on metal at charge 0, with the hole, in eV": {"values": 7, "how_many_of_those_are_of_a_form_that": {"relaxes to another structure in HSE06": 1, "leaves a lasting rearrangement of the film": 1}, "mean": {"r²SCAN": 0.09, "LAK": 0.07, "HSE06": 0.09}, "standard_deviation": {"r²SCAN": 0.23, "LAK": 0.26, "HSE06": 0.24}, "least": {"r²SCAN": -0.21, "LAK": -0.26, "HSE06": -0.21}, "most": {"r²SCAN": 0.5, "LAK": 0.53, "HSE06": 0.51}}, "the change from the perfect film in the mean initial-state shift of the O other than a hydroxyl's within 4 Å of the defect at charge +2, in eV": {"values": 8, "how_many_of_those_are_of_a_form_that": {"leaves a lasting rearrangement of the film": 1}, "mean": {"r²SCAN": 0.12}, "standard_deviation": {"r²SCAN": 0.1}, "least": {"r²SCAN": -0.04}, "most": {"r²SCAN": 0.25}}, "the change from the perfect film in the mean initial-state shift of the O within 4 Å of the defect at charge 0, in eV": {"values": 8, "how_many_of_those_are_of_a_form_that": {"relaxes to another structure in HSE06": 1, "leaves a lasting rearrangement of the film": 1}, "mean": {"r²SCAN": 0.01}, "standard_deviation": {"r²SCAN": 0.12}, "least": {"r²SCAN": -0.21}, "most": {"r²SCAN": 0.2}}, "the change from the perfect film in the number of the cell's O other than a hydroxyl's with an initial-state shift of over +0.8 eV at charge +2": {"values": 8, "how_many_of_those_are_of_a_form_that": {"leaves a lasting rearrangement of the film": 1}, "mean": {"r²SCAN": 0.38}, "standard_deviation": {"r²SCAN": 1.19}, "least": {"r²SCAN": -1.0}, "most": {"r²SCAN": 2.0}}, "the change from the perfect film in the number of the cell's O with an initial-state shift of over +0.8 eV at charge 0": {"values": 8, "how_many_of_those_are_of_a_form_that": {"relaxes to another structure in HSE06": 1, "leaves a lasting rearrangement of the film": 1}, "mean": {"r²SCAN": 0.0}, "standard_deviation": {"r²SCAN": 1.31}, "least": {"r²SCAN": -1.0}, "most": {"r²SCAN": 3.0}}}